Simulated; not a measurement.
{"material": "amorphous Si₅₉Zn₂₂Al₁₉ oxide", "family": "silicate glasses and oxynitrides", "design": {"base": "Si", "second": "Al", "second_percent": 19, "third": "Zn", "third_percent": 22, "fourth": null, "fourth_percent": 0, "nitrogen": 0}, "nominal_atomic_percent": {"Al": 7.08, "O": 62.76, "Si": 21.97, "Zn": 8.19}, "method": "One cell of this glass, which learned potentials quenched from the melt and DFT then relaxed. One cell's values scatter about the glass's. Springs kept the hot anions from pairing. So fast a quench leaves more disorder than a real glass has, and the composition may really crystallise or unmix. VASP then calculated the cells in r²SCAN+rVV10 at one k-point, without spin. A cell counts as relaxed if no force is over 0.15 eV/Å. A learned potential proposes how the ions follow a strain or a field, and directions in which it slides are pinned. That can leave one cell's modulus a fifth too high. The moduli are Voigt's averages, an upper bound. Neighbours are counted within 1.32 times the cation's usual distance to its three nearest anions, and their means are over the cations. The mean bond length averages each kind of bond's median. The formation energy is from the elements' crystals and molecules, whose runs had their own cutoff and k-meshes, with no correction. The electrons' responses are plain r²SCAN's. The spectrum is of independent electrons on a finer mesh, with the empty bands raised by HSE06's shift. Tauc's line is fitted where α is 30,000 to 200,000 per cm, and no gap is given where it ends well below the cells' lowest transitions. The index is at 633 nm, from ε∞ in a finite field, with that spectrum's dispersion.", "check_against_measurements": {"summary": "Against measurements on dense films and bulk glasses of oxides and oxynitrides, this method's mean error, and its root-mean-square error in a change, were: density 1% low and 5% (45 cases); Young's modulus 18% low and 21% (29 cases); index 1% high and 3% (34 cases); dielectric constant κ 3% low and 37% (76 cases); Tauc gap 13% low and 23% (31 cases, and 1 with no value). Over amorphous materials of all sorts, they were 1% high and 2% for 50 bond lengths, and 1% high and 13% for 53 coordination numbers. No formation energy or thermal conductivity was compared.", "properties": {"density": {"bar": "met", "least_change_taken_as_resolved": "12%"}, "Young's modulus": {"bar": "missed, with an error in a change of 21% (23% among films), against a bar of 11% and 64% for predicting no change", "least_change_taken_as_resolved": "26%"}, "refractive index": {"bar": "missed, with an error in a change of 4.1% among films, against a bar of 3.5% and 19% for predicting no change", "least_change_taken_as_resolved": "7%"}, "dielectric constant κ": {"bar": "missed, with an error in a change of 37% (45% among films), against a bar of 15% and 90% for predicting no change", "least_change_taken_as_resolved": "57%"}, "Tauc gap": {"bar": "missed, with an error in a change of 23%, against a bar of 9% and 39% for predicting no change", "least_change_taken_as_resolved": "26%"}, "mean bond length": {"bar": "missed, with an error in a change of 2.7% among films, against a bar of 2% and 22% for predicting no change", "least_change_taken_as_resolved": "4%"}, "mean coordination number": {"bar": "missed, with an error in a change of 13% (15% among films), against a bar of 10% and 69% for predicting no change", "least_change_taken_as_resolved": "17%"}}}, "atoms_in_the_cell": {"Al": 6, "O": 62, "Si": 22, "Zn": 9}, "density_g_per_cm3": 2.876, "youngs_modulus_gpa": 64.098, "mean_coordination": 4.0, "mean_bond_length_angstrom": 1.735, "formation_energy_ev_per_atom": -2.706, "static_dielectric_constant": 5.462, "refractive_index": 1.568, "tauc_gap_ev": 4.839, "bulk_modulus_gpa": 33.465, "shear_modulus_gpa": 27.142, "electronic_dielectric_constant": 2.423, "hse06_gap_between_levels_at_gamma_ev": 4.42, "failures": [], "structure_from_the_learned_potential": {"cubic_cell_side_angstrom": 11.184, "positions_angstrom": {"Al": [[1.303, 0.92, 8.462], [3.541, 7.517, 8.107], [9.403, 2.465, 4.065], [5.681, 2.046, 10.579], [3.837, 2.534, 4.623], [5.961, 0.853, 6.167]], "O": [[0.993, 8.007, 9.911], [6.046, 9.682, 0.45], [3.743, 1.012, 3.713], [8.072, 1.494, 3.653], [10.944, 9.19, 7.795], [8.87, 6.087, 7.404], [9.216, 0.019, 7.157], [4.959, 8.367, 7.638], [5.162, 6.144, 0.576], [10.129, 4.61, 9.193], [6.154, 0.739, 2.039], [8.329, 6.511, 10.007], [7.37, 1.507, 10.589], [3.602, 7.22, 9.813], [8.794, 4.044, 3.577], [6.205, 0.048, 4.615], [1.88, 10.443, 3.249], [4.491, 1.868, 6.305], [1.347, 3.637, 1.287], [5.282, 2.709, 8.813], [2.383, 8.86, 7.83], [0.604, 2.451, 8.807], [6.98, 8.796, 6.135], [9.747, 2.282, 5.803], [6.524, 8.045, 3.012], [9.037, 9.952, 2.883], [5.653, 4.591, 6.908], [5.508, 3.49, 0.306], [3.245, 3.763, 7.494], [5.439, 10.724, 7.185], [1.147, 10.669, 9.411], [8.988, 0.887, 1.285], [6.339, 4.601, 2.498], [7.232, 9.466, 8.753], [10.28, 9.792, 5.304], [8.222, 6.162, 2.184], [11.129, 10.559, 1.459], [8.231, 3.514, 1.042], [4.232, 10.154, 2.151], [9.99, 2.444, 10.721], [3.961, 9.682, 4.752], [9.219, 2.302, 8.346], [5.703, 2.548, 4.112], [5.265, 5.374, 9.242], [3.03, 1.174, 8.343], [3.681, 4.586, 2.01], [8.91, 9.696, 0.191], [4.735, 0.69, 11.094], [7.568, 4.27, 8.847], [10.937, 1.873, 3.557], [7.281, 1.777, 6.704], [3.417, 6.269, 6.907], [7.083, 6.095, 4.719], [1.854, 6.257, 0.793], [1.803, 8.744, 1.181], [4.124, 4.37, 4.991], [0.635, 0.32, 6.802], [0.092, 8.609, 3.256], [8.917, 7.769, 4.262], [10.702, 7.429, 0.803], [3.219, 4.658, 10.672], [2.074, 2.741, 4.695]], "Si": [[9.888, 9.048, 3.934], [4.003, 4.854, 6.529], [6.537, 1.24, 3.525], [1.059, 9.193, 8.811], [3.921, 2.331, 7.777], [8.851, 1.61, 6.974], [5.167, 4.602, 1.379], [8.765, 5.475, 8.868], [0.948, 9.576, 2.26], [9.517, 10.566, 1.435], [10.355, 3.003, 9.245], [1.014, 7.572, 0.334], [8.633, 2.104, 0.302], [7.687, 6.988, 3.501], [6.053, 4.242, 8.447], [8.025, 4.522, 2.276], [4.231, 5.878, 10.342], [3.453, 10.658, 3.516], [6.263, 9.318, 7.53], [5.231, 10.935, 1.122], [10.555, 10.391, 6.773], [2.393, 4.744, 0.923]], "Zn": [[3.675, 9.822, 6.661], [5.82, 7.955, 1.191], [0.594, 1.709, 5.345], [7.91, 7.111, 6.29], [1.235, 2.813, 2.915], [9.246, 7.782, 10.93], [7.428, 10.39, 10.338], [5.962, 9.273, 4.49], [6.136, 4.419, 4.643]]}}, "structure_relaxed_by_dft": {"cubic_cell_side_angstrom": 11.087, "positions_angstrom": {"Al": [[1.284, 0.899, 8.434], [3.444, 7.556, 8.027], [9.423, 2.51, 3.901], [5.616, 1.953, 10.465], [3.783, 2.557, 4.525], [6.027, 0.946, 6.085]], "O": [[0.906, 7.906, 9.878], [5.953, 9.546, 0.431], [3.636, 1.102, 3.516], [7.989, 1.684, 3.545], [10.661, 9.205, 7.891], [8.778, 5.993, 7.37], [8.983, 0.108, 6.928], [4.79, 8.565, 7.667], [5.118, 6.05, 0.561], [10.093, 4.588, 9.186], [6.118, 0.717, 1.964], [8.194, 6.366, 9.997], [7.317, 1.42, 10.443], [3.563, 7.15, 9.714], [8.975, 4.115, 3.349], [6.243, 0.101, 4.555], [1.849, 10.313, 3.269], [4.482, 1.852, 6.16], [1.416, 3.379, 1.18], [5.214, 2.61, 8.702], [2.224, 8.842, 7.791], [0.778, 2.496, 8.81], [6.848, 8.684, 6.119], [9.719, 2.4, 5.656], [6.39, 7.988, 3.047], [8.959, 9.898, 2.922], [5.606, 4.504, 6.817], [5.483, 3.401, 0.266], [3.197, 3.689, 7.414], [5.612, 10.812, 7.23], [1.102, 10.603, 9.443], [8.915, 0.886, 1.286], [6.356, 4.523, 2.439], [7.242, 9.275, 8.726], [10.204, 9.644, 5.332], [8.092, 6.2, 2.09], [11.048, 10.412, 1.442], [8.181, 3.516, 0.901], [4.226, 10.021, 2.236], [9.964, 2.331, 10.598], [3.908, 9.842, 4.903], [9.337, 2.287, 8.2], [5.605, 2.554, 3.999], [5.266, 5.296, 9.137], [3.02, 0.975, 8.046], [3.668, 4.459, 1.978], [8.801, 9.578, 0.244], [4.62, 0.634, 10.99], [7.539, 4.122, 8.776], [10.88, 1.7, 3.464], [7.246, 2.045, 6.571], [3.444, 6.257, 6.875], [7.035, 5.99, 4.677], [1.766, 6.062, 0.783], [1.8, 8.555, 1.224], [4.049, 4.372, 4.919], [0.524, 0.352, 6.825], [0.077, 8.479, 3.268], [8.805, 7.688, 4.263], [10.551, 7.297, 0.876], [3.21, 4.564, 10.526], [2.028, 2.716, 4.687]], "Si": [[9.793, 8.95, 3.949], [3.953, 4.82, 6.47], [6.491, 1.279, 3.428], [0.945, 9.131, 8.822], [3.89, 2.253, 7.632], [8.804, 1.745, 6.819], [5.157, 4.509, 1.346], [8.684, 5.379, 8.839], [0.946, 9.431, 2.271], [9.437, 10.466, 1.455], [10.39, 2.997, 9.188], [0.956, 7.411, 0.379], [8.577, 2.063, 0.25], [7.576, 6.936, 3.474], [6.026, 4.14, 8.349], [8.032, 4.535, 2.144], [4.207, 5.804, 10.213], [3.399, 10.622, 3.542], [6.228, 9.303, 7.521], [5.148, 10.789, 1.121], [10.347, 10.336, 6.769], [2.383, 4.577, 0.874]], "Zn": [[3.595, 10.12, 6.874], [5.739, 7.841, 1.211], [0.567, 1.68, 5.307], [7.827, 7.034, 6.259], [1.313, 2.603, 2.841], [9.079, 7.67, 10.92], [7.368, 10.313, 10.259], [5.827, 9.232, 4.506], [6.092, 4.348, 4.609]]}}, "run_times": ["melt and quench on the learned potential PET-MAD-S 1.6 (with VASP's single points, to correct its pressure), 6 runs (97 to 102 atoms): 3,173 to 7,192 s each on 4 vCPUs (AMD EPYC, Intel Xeon).", "r²SCAN+rVV10 relaxation in VASP, 6 runs (97 to 102 atoms): 665 to 2,712 s each on 16 vCPUs (AMD EPYC).", "r²SCAN response to a field in VASP, 4 runs (97 to 102 atoms): 863 to 2,406 s each on 16 vCPUs (AMD EPYC, Intel Xeon).", "r²SCAN response to a field in VASP (again, by damped steps, as the Born charges had missed their sum rule), 3 runs (97 to 102 atoms): 1,910 to 2,730 s each on 16 vCPUs (AMD EPYC).", "r²SCAN+rVV10 force constants in VASP, 4 runs (97 to 102 atoms): 884 to 1,217 s each on 16 vCPUs (AMD EPYC).", "r²SCAN+rVV10 elastic constants in VASP, 6 runs (97 to 102 atoms): 1,546 to 3,375 s each on 16 vCPUs (AMD EPYC).", "HSE06 levels in VASP, 4 runs (97 to 102 atoms): 150 to 351 s each on 16 vCPUs (AMD EPYC).", "r²SCAN optical spectrum in VASP, 4 runs (97 to 102 atoms): 478 to 1,034 s each on 16 vCPUs (AMD EPYC, Intel Xeon)."]}